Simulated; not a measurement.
{"formula": "BaAl2Te4", "space_group": "I422", "property": "refractive index and optical absorption", "method": {"name": "r²SCAN+rVV10 by independent particles, moved to HSE06's gap, without excitons, local fields, phonons or spin–orbit coupling", "program": "dft", "known_error": "In our tests on 54 crystals with direct gaps over 1.2 eV, it missed the refractive index measured below the gap by 3% on average, while Abbe numbers were about a quarter too high, and absorption near the edge was often only half the measured."}, "notes": ["If p, d or f levels of Te form a band edge, spin–orbit coupling mixes them, which can brighten a weak or forbidden transition, though not one that parity forbids.", "The onsets share the error of HSE06's gap. In our tests on 150 semiconductors to which it gave 1 to 4 eV, HSE06 missed the measured gap by 0.3 eV on average, and was up to about 1 eV too narrow in ionic ones.", "Coordinates of k are in the reciprocal axes of the conventional cell.", "The remaining notes are on the crystal's structure and ground state.", "The crystal lies 9 meV per atom above another structure of this formula, a measured one (COD 1536649) in space group P4/nbm.", "The gap in r²SCAN+rVV10 is typically 20 to 30% too narrow, by our tests.", "With spin–orbit coupling a gap in r²SCAN+rVV10 is usually too narrow, so it needn't be nearer the real one than the gap without."], "structure": {"cell": {"a": 8.564, "c": 6.699}, "sites": [["Ba", "2a", 0, 0, 0], ["Al", "4c", 0, 0.5, 0], ["Te", "8j", 0.1676, 0.6676, 0.25]], "relaxed_in": "r²SCAN+rVV10", "starting_structure": "a calculated one from the Materials Project"}, "values": {"refractive_index_at_long_wavelengths": 2.53, "electronic_permittivity": 6.41, "refractive_index_at_589_nm": 2.73, "refractive_index_at_589_nm_by_polarisation": {"across c": 2.66, "along c": 2.87}, "birefringence_at_long_wavelengths": 0.163, "birefringence_at_589_nm": 0.212, "abbe_number": null, "onset_of_direct_absorption_at_1_per_μm_eV": 3.15, "onset_above_band_gap_eV": 0.91, "onset_of_direct_absorption_at_10_per_μm_eV": 3.38, "direct_absorption_at_589_nm_per_μm": 0, "efficiency_of_an_ideal_solar_cell_0.5_μm_thick_by_direct_absorption_percent": 2.9}, "ground_state": {"method": "r²SCAN+rVV10", "program": "dft", "energy_above_hull_meV_per_atom": 9, "magnetic_order": "none"}, "notes_on_the_results": {"notes": ["Every transition is moved up by 0.39 eV, which makes the least direct gap 2.46 eV, as in HSE06. The band gap in HSE06 is 2.24 eV, and without phonons nothing is absorbed between the two.", "The transition across r²SCAN+rVV10's least direct gap, at the zone-boundary point k = (1, 0, 0), is forbidden or nearly so: its Kane energy 2|p|²/m is under 0.01 eV. The first transition at that point whose mean Kane energy is 1 eV or more lies 1.33 eV higher.", "Direct absorption that is under 1 per μm, but can still matter in a thick piece, begins at the least direct gap of 2.46 eV.", "The polarisations' onsets lie close together: their spread, from where one reaches 1 per μm to where all do, is 0.07 eV.", "Up to 9 eV, the mean ε₂, smoothed by 0.1 eV, has a peak of 14 at 5.3 eV.", "The mean index rises by 0.1785 from 656 to 486 nm, for an Abbe number of 9.7, which doesn't count, since the crystal absorbs at or near those wavelengths.", "Sunlight (AM1.5G) offers 9.9 mA/cm² above the band gap of 2.24 eV, of which a film 500 nm thick on a mirror, with no reflection at its front, absorbs 1.7 by direct transitions. With only the radiative loss of a perfect absorber with that gap, a film's efficiency would be 2.9%.", "Spin–orbit coupling, which is left out, narrows the band gap by 0.24 eV, but hardly changes the least direct one."]}, "run_times": {"this_property": ["HSE06 single point with band energies (7 atoms, 45 k-points, bands at 5 k-points): 17 s on 16 vCPUs (AMD EPYC).", "r²SCAN+rVV10 single point with independent-particle optics (7 atoms, 96 k-points, 48-point k-mesh for the optics, 88 bands, k·p interpolation between the k-points): 35 s on 4 vCPUs (AMD EPYC).", "r²SCAN+rVV10 single point with independent-particle optics (7 atoms, 96 k-points, 1 k-point for the optics, 20 empty bands): 19 s on 4 vCPUs (AMD EPYC).", "Together these used 8.1 vCPU-minutes."]}}